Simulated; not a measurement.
{"formula": "Ti4CO5", "space_group": "C2/m", "property": "optical response and colour of a metal", "method": {"name": "r²SCAN+U (U = 1.4 eV on Ti)", "program": "dft", "known_error": "In our tests on 21 metals, its reflectance near 633 nm missed the measured one by 4 percentage points in the median, but by 19 to 28 in copper, TiN and AuAl₂, and in an earlier test by 38 in VN."}, "notes": ["The spectrum is that of independent particles, without local fields or spin–orbit coupling. The free electrons' damping isn't calculated, but taken as 0.1 eV. The transitions between bands are smeared by 0.1 eV, and their lifetimes, which would smooth peaks and dips, are left out.", "A reflectance is a flat surface's at normal incidence, and the colour is that of its mirror reflection in daylight. They and ε are means over polarisations. The film is free-standing and has that mean ε, and the sunlight is AM1.5G. The sphere is far smaller than the wavelength, and a value for a range is a mean over photon energy. The dip is the lowest clear local minimum from 390 to 750 nm, and its place is only rough.", "Correlation, which makes the electrons of a narrow d band heavier, is left out, so the real plasma energies are probably lower.", "The lowest plasmon is taken as the first energy at which ε₁ rises through zero with an ε₂ under 2, or under 5 if that zero is sharp. The strongest peak of energy loss can lie far higher. Over 8 eV ε₁ often grazes zero, so the plasmon can be many eV wide, and another zero could have counted. Its energy hasn't been tested against measurement."], "caution": "The crystal's structure or ground state is in some doubt; see the notes after the results.", "structure": {"cell": {"a": 12.669, "b": 2.996, "c": 5.975, "beta": 105.33}, "sites": [["Ti", "4i", 0.17, 0, 0.119], ["Ti", "4i", 0.4956, 0, 0.2541], ["C", "2a", 0, 0, 0], ["O", "2c", 0, 0, 0.5], ["O", "4i", 0.3327, 0, 0.1271], ["O", "4i", 0.3377, 0, 0.6876]], "relaxed_in": "r²SCAN+U (U = 1.4 eV on Ti)", "starting_structure": "a calculated one from the Alexandria database"}, "values": {"unscreened_plasma_energy_of_free_electrons_eV": 2.56, "least_unscreened_plasma_energy_over_polarisations_eV": 1.04, "polarisation_of_plasmon_and_onset": "in the direction in which the crystal conducts best", "lowest_plasmon_eV": 12.36, "interband_onset_eV": null, "reflectance_percent": {"450 nm": 18, "550 nm": 15, "633 nm": 21, "650 nm": 23}, "permittivity_at_633_nm": {"ε1": 1.6, "ε2": 4.1}, "dip_in_reflectance": {"wavelength_nm": 520, "reflectance_percent": 14}, "interband_ε2": {"0.5 eV": 13, "0.75 eV": 9.8, "1 eV": 4.9, "1.25 eV": 8.0, "1.5 eV": 7.8, "2 eV": 3.9, "3 eV": 2.0, "5 eV": 6.3}, "colour_CIELAB": {"L*": 47, "a*": 10, "b*": -2, "C*": 10}, "sunlight_absorbed_by_an_opaque_piece_percent": 66, "daylight_through_a_10_nm_film_percent": 74, "width_of_hyperbolic_range_eV": 0.22, "absorption_of_a_small_sphere_in_water_um2_per_um3": {"400 to 700 nm": 12, "700 to 1350 nm": 16}, "mean_interband_ε2_from_800_to_2500_nm": 7.8}, "ground_state": {"method": "r²SCAN+U", "program": "dft", "energy_above_hull_meV_per_atom": 53, "magnetic_order": "none"}, "notes_on_the_results": {"notes": ["The free electrons' plasma energy is 2.56 eV (3.4 along b, 2.6 at 4° from c and 1.0 nearly perpendicular to the bc plane). The plasmon is given for light polarised in the direction in which the crystal conducts best. That polarisation's ε₁ first rises through zero at 1.58 eV, but with an ε₂ of 2.8 that is too damped to count as a plasmon. With such a loss a zero counts only if its width is under a fifth of its energy, and this one's width is 0.59 eV. The lowest zero that is sharp, or has little loss, is the plasmon at 12.36 eV.", "Up to 8 eV, the mean ε₂ of the transitions between bands has local peaks of 8.0 at 1.4 eV, 6.3 at 3.7 eV and 8.1 at 5.5 eV. For light polarised in the direction in which the crystal conducts best, the ε₂ of the transitions between bands is already over 1 at 0.3 eV, the lowest energy that is looked at, so no onset is given. A clear window, in which it stays under 1 just above the plasmon, is looked for only where the plasmon lies under 5 eV.", "At 633 nm, by axis, ε is 0.78 + 2.7i at 36° from a, 1.5 + 7.0i at 20° from c and 2.5 + 2.7i along b. Depending on the polarisation, the reflectance runs from 14 to 33%, a contrast of 19 points.", "Between 0.5 and 5 eV, a small sphere of it in water absorbs with its most prominent peak at 1.84 eV, where its cross-section for each volume is 23 μm² per μm³ and ε is −1.2 + 3.7i for the polarisation that absorbs most. By 5 eV that cross-section has risen further, to 28. The sphere's plasmon needs ε₁ near −3.5 and a small ε₂.", "From 0.91 eV to 1.13 eV the crystal is hyperbolic: ε₁ is negative for one polarisation and positive for another, and in both larger in size than ε₂. The loss matters least at 0.96 eV, where ε is −11 + 3.9i along b and 12 + 8.4i at 28° from a. Its lower end is set by the positive ε₁, and just beyond it ε is 8.9 + 9.0i at 26° from a. Its upper end is set by the positive ε₁, and just beyond it ε is 13 + 13i perpendicular to the bc plane. The next widest such range is from 0.51 to 0.72 eV.", "The remaining notes are on the crystal's structure and ground state.", "The crystal comes out as a metal with its U, which suits insulators: a U favours moments, and an order of charges or orbitals that would open a gap can be missed."]}, "run_times": {"this_property": ["r²SCAN+U single point with independent-particle optics (10 atoms, 972 k-points, 57 empty bands): 39 min on 16 vCPUs (AMD EPYC)."]}}